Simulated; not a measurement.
{"film": "amorphous In–Ga–Zn oxide (In:Ga:Zn = 2:1:3)", "defect": "one added H", "method": "Plane-wave PAW DFT in VASP 6.6.1, with the potentials In_d, Ga_d_GW, Zn, O and H, at 450 eV, in a periodic amorphous cell of about 72 metal atoms, made self-consistent at the one k-point (¼, ¼, ¼). Each run begins with a rough one in PBEsol, which in a charged cell gives a BRMIX warning, as it starts from neutral atoms. Every run is a single point at a structure that r²SCAN relaxed in our DFT code, in a cell that a learned potential had quenched. A defect's structure is a minimum from a search about one site. It needn't be the lowest there, nor its charge the stable one. The cell has one defect for about 100 O, and a uniform background cancels any charge. Its O are matched to the perfect film's by the least movement, which also names any vacant site, and a distance from the defect is from the nearest of that site and its H. r²SCAN and LAK are meta-GGAs, and HSE06 is a screened hybrid. A quadrupole coupling, as NMR sees it, is C_Q = eQV_zz/h, where V_zz is the largest principal value in size of the electric field gradient at the nucleus, with the atoms at rest and no spin. η is that tensor's asymmetry, from 0 to 1, and near 1 the sign of C_Q means little. Q is 2.85783 for ²H, −25.58 for ¹⁷O, 772 for ¹¹⁵In, 107 for ⁷¹Ga and 122 for ⁶⁷Zn, in mb (Pyykkö, Mol. Phys. 116, 1328, 2018), the last good to 8%. The cores are frozen, so their polarisation is left out. The atoms described are any H, any hydroxyl's O, the nearest metal to any H on metal and, where electrons are trapped, the nearby metal or pair of metals whose spheres gain most s electrons in r²SCAN. Beside an H, those must also match the metals that hold the electrons in our DFT code. If that leaves no O or no metal, the most changed one is added, which is that within 4 Å whose 1s level the defect moves most, up or down. In, Ga and Zn count as bonded to O within 2.65, 2.35 and 2.5 Å, and to H within 2.45, 2.2 and 2.25, and H to O within 1.3.", "film's_making": "The film is modelled by 7 cubic, periodic and stoichiometric cells of 162 atoms, with no surface and no hydrogen of their own. A learned potential cooled each from a melt, at 10 K/ps from 1,900 to 700 K, at no pressure. 3 more of this film's cells were dropped for beginning to crystallise. r²SCAN relaxed the cells to zero pressure, though a cube keeps a shear stress of about 1 GPa, and aged them: it put a vacancy (neutral, and +2) or a proton at each O, or a hydride beside each metal atom, relaxed, undid that and relaxed again, and kept any form that was over 0.04 eV lower with no O–O or metal–metal bond. A wider search can still find lower ones. A sputtered or ALD film isn't made so, and its structure may differ.", "known_errors": "Against PySCF's r²SCAN with all electrons in 11 small molecules, the gradients at In, Ga and Zn were on average 10 to 12% too small with the usual potentials, and 2 to 4% with semicore ones, which free the next s and p shells. With either they were about 4% too small at O, and 3% too large at H. In four cells of amorphous InGaZnO₄, semicore potentials raised In's by 10%, Ga's by 9% and Zn's by 4%. No value here is corrected for that. In five defects' cells with the usual potentials, a cutoff of 600 eV or four k-points moved an element's in r²SCAN by under 1% on average. No larger cell was tried, and no second code has repeated a film.", "lab_check": "Against seven measured couplings of Zn, Ga and O in crystalline oxides and hydroxides, r²SCAN's median miss was 20%, which misses our bar of 15%, LAK's 20% and HSE06's 18%. r²SCAN's were 20 to 26% too small at three Ga, 43% at the one Zn, and up to 17% too large at three O. With semicore potentials, which we tried afterwards, its median miss was 18%. We found none at In or H, or in a film.", "series": "Quadrupole couplings: added H atoms in amorphous In–Ga–Zn oxide (In:Ga:Zn = 2:1:3)", "cell": {"name": "cell 3, site 121", "atoms_with_no_defect": "In24 Ga12 Zn36 O90", "side_Å": 12.69, "film's_density_g/cm³": 6.06}, "charge": "−1", "hydrogen_is": "H on metal", "atoms_within_4_Å_of_the_defect_or_described_below,_by_their_numbers_in_this_cell,_xyz_in_Å": "H 162: 0.00 0.00 0.00; In 19: 1.38 -0.62 1.19; In 22: -1.22 0.63 -1.41; O 81: -2.67 0.17 0.01; O 94: -0.25 -0.49 2.69; O 121: 0.39 0.18 -2.76; O 89: 2.80 -0.46 -0.34; In 0: -2.15 0.21 2.10; O 143: 1.10 -2.78 0.61; O 125: -0.87 2.71 -1.19; O 72: 2.21 1.19 1.95; O 85: 2.24 2.28 -0.92; O 126: -1.80 -1.89 -2.28; Zn 58: -0.06 -1.70 -3.09; Zn 43: 0.85 3.44 -0.31; In 5: 2.59 -0.27 -2.45; O 123: 1.76 -2.28 -2.39; Ga 31: 3.22 1.93 0.59; Zn 66: -0.55 -3.60 1.18; O 120: -2.23 2.39 2.08; Zn 68: -1.82 3.46 0.39; Ga 32: 1.91 -3.37 -0.92", "about_this_form": ["This form came from a search for H on metal, which usually isn't the lowest at this charge: in r²SCAN a hydroxyl beside a metal–metal bond is often lower.", "The film doesn't go back once this defect is undone, so its changes include a lasting rearrangement."], "nuclei": [{"nucleus": "²H of atom 162", "is": "an H on metal", "neighbours_(and_how_many_O_each_metal_has)": "In at 1.92 Å (5 O), In at 1.96 Å (4 O); nearest O at 2.67 and 2.75 Å", "C_Q_MHz": {"r²SCAN": 0.063, "LAK": 0.066, "HSE06": 0.065}, "η": {"r²SCAN": 0.04, "LAK": 0.04, "HSE06": 0.03}}, {"nucleus": "¹⁷O of atom 120", "is": "the most changed O within 4 Å", "neighbours_(and_how_many_O_each_metal_has)": "Zn at 2.04 Å (4 O), In at 2.19 Å (5 O), In at 2.22 Å (5 O), Zn at 2.27 Å (4 O)", "from_the_defect_Å": 3.88, "in_the_perfect_film": "Zn at 1.95 Å (4 O), In at 2.11 Å (5 O), In at 2.12 Å (5 O)", "moved_from_there_Å": 0.31, "in_the_perfect_film_in_r²SCAN": {"C_Q_MHz": 4.8, "η": 0.62}, "C_Q_MHz": {"r²SCAN": 2.98, "LAK": 2.8, "HSE06": 3.14}, "η": {"r²SCAN": 0.7, "LAK": 0.75, "HSE06": 0.7}}, {"nucleus": "¹¹⁵In of atom 19", "is": "the nearest metal to an H on metal", "neighbours": "O at 2.09, 2.13, 2.22, 2.26 and 2.33 Å; H at 1.92 Å; nearest metal Zn at 2.92 Å", "from_the_defect_Å": 1.92, "in_the_perfect_film": "O at 2.09, 2.15, 2.18, 2.19, 2.21 and 2.52 Å; nearest metal Zn at 3.01 Å", "moved_from_there_Å": 0.15, "in_the_perfect_film_in_r²SCAN": {"C_Q_MHz": 211, "η": 0.6}, "C_Q_MHz": {"r²SCAN": 121, "LAK": 118, "HSE06": 128}, "η": {"r²SCAN": 0.82, "LAK": 0.85, "HSE06": 0.86}}], "other_atoms_within_4_Å": {"columns": "the atom (and its neighbours), its distance from the defect in Å, C_Q in MHz in the perfect film in r²SCAN, the same here in r²SCAN, LAK and HSE06, and η here in r²SCAN", "rows": ["In 22 (4 O and 1 H, was 4 O) 1.96 184 -174 -174 -186 0.32", "O 81 (In3) 2.67 5.09 5.30 4.83 5.65 0.20", "O 94 (In3Zn) 2.75 4.22 -4.52 -4.24 -4.74 0.93", "O 121 (In2Zn2) 2.80 -2.54 -2.70 -2.50 -2.92 0.14", "O 89 (In2Zn) 2.86 4.57 4.46 4.28 4.60 0.56", "In 0 (5 O) 3.01 -177 -198 -196 -210 0.94", "O 143 (In2GaZn) 3.06 -3.23 -2.55 -2.41 -2.67 0.70", "O 125 (In2Zn2) 3.08 3.20 2.85 2.66 3.05 0.34", "O 72 (In2Ga) 3.17 4.19 4.53 4.14 4.83 0.46", "O 85 (InGaZn) 3.33 3.37 3.41 3.18 3.55 0.43", "O 126 (GaZn2) 3.47 4.27 4.35 4.09 4.46 0.32", "Zn 58 (4 O) 3.53 26.5 27.5 27.9 27.9 0.53", "Zn 43 (4 O) 3.55 18.6 -18.9 -19.1 -19.8 0.67", "In 5 (6 O) 3.58 152 154 151 163 0.49", "O 123 (In2GaZn) 3.74 -1.70 -1.76 -1.67 -1.86 0.57", "Ga 31 (4 O) 3.79 12.6 11.5 11.6 11.7 0.46", "Zn 66 (4 O) 3.83 38.3 39.9 40.6 40.1 0.21", "Zn 68 (4 O) 3.92 -20.9 20.2 20.7 20.8 0.47", "Ga 32 (4 O) 3.98 -14.0 -13.1 -13.1 -13.7 0.83"]}, "run_times": ["r²SCAN ground state, with core levels and field gradients, in VASP, 2 runs (162 to 163 atoms): 371 to 637 s each on 16 vCPUs (AMD EPYC, Intel Xeon).", "LAK ground state, with core levels and field gradients, in VASP (163 atoms): 1,049 s on 16 vCPUs (AMD EPYC).", "HSE06 ground state, with core levels and field gradients, in VASP (163 atoms): 4,062 s on 16 vCPUs (AMD EPYC)."]}